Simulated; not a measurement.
{"formula": "YGe2NbO8", "space_group": "I-4m2", "property": "Bader charges", "method": {"name": "r²SCAN, with Bader's analysis of the density", "program": "our DFT code", "known_error": "In our tests on over 100 crystals, our DFT code's and VASP's mean charges of an element differed by 0.01 e in the median, and by about 0.3 e at most, in perchlorates, where our DFT code's match a calculation with all the electrons."}, "notes": ["A Bader charge is not an oxidation state: in a salt it's usually smaller, and in an alloy it also counts how the atoms share the space.", "Our own script averages the atoms' charges, and gives any maximum of the density on a bond between two like atoms of a non-metal or metalloid to those atoms.", "The remaining notes are on the crystal's structure and ground state.", "In a wide-gap oxide of Ti, V, Nb, Ta, Mo or W, the gap in r²SCAN is typically 0 to 15% below the measured edge of absorption, by our tests."], "values": {"mean_charges_e": {"Y": 2.3, "Ge": 2.46, "Nb": 2.94, "O": -1.27}, "mean_basin_volumes_Å3": {"Y": 11.2, "Ge": 8.0, "Nb": 9.0, "O": 13.3}}, "structure": {"cell": {"a": 6.78, "c": 6.218}, "sites": [["Y", "2a", 0, 0, 0], ["Ge", "2b", 0, 0, 0.5], ["Ge", "2c", 0, 0.5, 0.25], ["Nb", "2d", 0, 0.5, 0.75], ["O", "8i", 0.1988, 0, 0.3193], ["O", "8i", 0.3242, 0, 0.9543]], "relaxed_in": "r²SCAN", "starting_structure": "a calculated one from the Alexandria database"}, "ground_state": {"method": "r²SCAN", "program": "our DFT code", "energy_above_hull_meV_per_atom": 117, "magnetic_order": "none"}, "run_times": {"this_property": ["Our DFT code, r²SCAN single point with Bader charges (12 atoms, 256 k-points): 17 s on 4 vCPUs (AMD EPYC)."]}}